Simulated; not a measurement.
{"formula": "RbI", "space_group": "Fm-3m", "property": "relaxed structure and ground state", "method": {"name": "LAK", "program": "VASP 6.6.1", "in_general": "The crystal is relaxed with density functional theory in VASP, a plane-wave PAW code, using LAK, a meta-GGA functional, with spin. DFT starts from a learned potential's guess (PET-MAD or PET-OMat) where that lies near the starting structure, and from the starting structure too where the guess goes far. A few collinear magnetic orders are tried wherever a moment survives, and the relaxation keeps the starting symmetry unless such an order lowers it. All this is at 0 K, for perfectly ordered crystals, without zero-point energy, spin–orbit coupling, a Hubbard U or long-range dispersion forces. VASP gives the energies, forces and stresses, and our own optimiser moves the atoms and the cell, with the stress corrected for the finite cutoff.", "caveats": ["Spin–orbit coupling, which is left out, may narrow this gap. In our tests on 207 iodides, pooled over methods from PBE and r²SCAN to hybrids and G₀W₀, it took 0.2 eV off the gap in the median, and up to 0.5."]}, "structure": {"cell": {"a": 7.35}, "sites": [["Rb", "4a", 0, 0, 0], ["I", "4b", 0.5, 0.5, 0.5]], "relaxed_in": "LAK", "starting_structure": "a measured one from the Crystallography Open Database", "before_relaxation": {"space_group": "Fm-3m", "cell": {"a": 7.329}, "sites": [["Rb", "4a", 0, 0, 0], ["I", "4b", 0.5, 0.5, 0.5]]}}, "values": {"volume_Å3_per_atom": 49.63, "density_g_per_cm3": 3.55, "formation_energy_eV_per_atom": -1.685, "band_gap_eV": 4.3, "least_direct_gap_eV": 4.3, "magnetic_order": "none"}, "measured": ["Measured at an unlisted temperature: a = 7.342 Å (Wyckoff, Crystal Structures, volume 1, 1963; COD 9008710). The relaxed volume is 0.3% larger.", "The calculation began from the structure of COD 9009738 (the Crystallography Open Database).", "That cell is probably in kX units, and so 0.2% too short, which makes its volume 0.6% too small."], "notes_on_the_results": {"notes": ["Relaxed RbI: space group Fm-3m, 2 atoms in the primitive cell, 49.63 Å³ per atom, 3.55 g/cm³", "Neighbours: Rb has 6 I at 3.67 Å [RbI₆ octahedron]. I has 6 Rb at 3.67 Å.", "Formation energy: −1.685 eV per atom, from bcc Rb (space group Im-3m) and solid I₂ (space group Cmce).", "Magnetism: no moments survive from a start with parallel spins.", "Band gap (LAK): 4.30 eV, direct, at Γ. Spin–orbit coupling, which is left out, may narrow this gap. In our tests on 207 iodides, pooled over methods from PBE and r²SCAN to hybrids and G₀W₀, it took 0.2 eV off the gap in the median, and up to 0.5."]}, "run_times": {"this_calculation": ["VASP, LAK single point (2 atoms, 4×4×4 k-mesh, spin-polarised, light settings): 20 s on 4 vCPUs (AMD EPYC).", "The learned potential PET-OMat, finite-difference Hessian to precondition DFT's relaxation, 2 runs (2 atoms): 6 s each on 4 vCPUs (AMD EPYC).", "VASP, LAK relaxation, 2 runs (2 atoms): 43 s (4×4×4 k-mesh, 2 steps) and 1.7 min (6×6×6 k-mesh, 3 steps) on 4 vCPUs (AMD EPYC).", "VASP, LAK single point with band energies (2 atoms, 5×5×5 k-mesh, bands at 31 k-points): 84 s on 4 vCPUs (AMD EPYC).", "Together these used 17 vCPU-minutes."]}}